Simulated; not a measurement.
{"formula": "C18H8Cl2CuI2N2O2", "space_group": "P2_1/c", "property": "orbital make-up of the electronic states", "method": {"name": "r²SCAN+rVV10, with Löwdin's projections of the states", "program": "our DFT code", "known_error": "In our tests on 61 crystals, our DFT code and VASP agreed within 0.05 eV on a centre and 1 point on a share nine times in ten, but another choice of orbitals often changes a share by 10 to 60% of itself, and typically moves a centre by 0.1 eV, or by 0.3 for an early metal's d and 0.7 for a metal's p."}, "notes": ["Our DFT code projects the states on free atoms' orbitals, made orthogonal by Löwdin's method, and our own script averages over energy, so counts and shares are approximate.", "A shell's centre is the mean energy of the middle 80% of its filled states, over all its element's atoms, and its marks are the means around their 10% and 90% points. Its count includes its share of the bonds, so a formally empty shell has one too.", "What a shell has below the lowest energy that is counted, as in the 2s bands of N, O and F, is left out, so its count can be short.", "Energies are from the valence-band top, and states are counted down to −12 eV. A shell may have gaps between its marks, so its centre is a mean and needn't be a level. Weight in a distant band can pull a mark far out, and the centre too.", "The shares of the highest filled and the lowest empty state are means over any states that are degenerate with them. Those within 0.3 eV can differ, since a flatter band nearby can outweigh that state.", "The rest of the states lies in shells that aren't named, such as most elements' outer s, or in no orbital, as between the atoms. Most metals' empty p shells aren't projected on, so their neighbours' counts and shares take in part of that weight.", "These states are calculated without spin–orbit coupling, which would split I 5p.", "The remaining notes are on the crystal's structure and ground state.", "Without a U, the gap in r²SCAN+rVV10 of a compound with moments on an open d shell can be several times too narrow.", "r²SCAN+rVV10 can choose the wrong magnetic order, or give one to a crystal that really has none."], "caution": "The crystal's structure or ground state is in some doubt; see the notes after the results.", "structure": {"cell": {"a": 4.787, "b": 10.76, "c": 17.489, "beta": 90.35}, "sites": [["N", "4e", 0.2406, 0.0851, 0.9272], ["H", "4e", 0.0973, 0.2361, 0.4364], ["H", "4e", 0.1072, 0.2457, 0.1943], ["H", "4e", 0.2399, 0.701, 0.7246], ["H", "4e", 0.4348, 0.1536, 0.3392], ["Cu", "2a", 0, 0, 0], ["C", "4e", 0.2167, 0.0535, 0.1939], ["C", "4e", 0.2405, 0.1749, 0.17], ["C", "4e", 0.2464, 0.2039, 0.908], ["C", "4e", 0.3835, 0.6677, 0.6815], ["C", "4e", 0.3862, 0.5407, 0.6621], ["C", "4e", 0.3889, 0.622, 0.42], ["C", "4e", 0.4196, 0.0035, 0.8944], ["C", "4e", 0.4355, 0.2087, 0.1142], ["C", "4e", 0.4356, 0.2485, 0.8536], ["O", "4e", 0.2046, 0.6466, 0.4721], ["I", "4e", 0.4672, 0.107, 0.5785], ["Cl", "4e", 0.0218, 0.5165, 0.2351]], "relaxed_in": "r²SCAN+rVV10", "starting_structure": "a measured one from the Crystallography Open Database"}, "values": {"filled_shells": {"N 2p": {"electrons_per_atom": 3.3, "centre_eV": -5.53, "lower_mark_eV": -9.3, "upper_mark_eV": -2.5}, "H 1s": {"electrons_per_atom": 0.6, "centre_eV": -6.65, "lower_mark_eV": -9.8, "upper_mark_eV": -4.3}, "Cu 3d": {"electrons_per_atom": 9.3, "centre_eV": -2.84, "lower_mark_eV": -5.2, "upper_mark_eV": -1.6}, "C 2p": {"electrons_per_atom": 2.5, "centre_eV": -5.7, "lower_mark_eV": -9.6, "upper_mark_eV": -1.8}, "O 2p": {"electrons_per_atom": 4.7, "centre_eV": -4.18, "lower_mark_eV": -7.8, "upper_mark_eV": -0.8}, "I 5p": {"electrons_per_atom": 4.9, "centre_eV": -2.27, "lower_mark_eV": -5.1, "upper_mark_eV": -1.1}, "Cl 3p": {"electrons_per_atom": 5.1, "centre_eV": -4.06, "lower_mark_eV": -7.2, "upper_mark_eV": -2.4}}, "shares_within_0.3_eV_of_the_valence_band_top_percent": {"C 2p": 54, "O 2p": 22, "I 5p": 9, "Cl 3p": 7, "Cu 3d": 3, "N 2p": 2, "the rest": 2}, "shares_within_0.3_eV_of_the_conduction_band_bottom_percent": {"Cu 3d": 35, "C 2p": 29, "N 2p": 14, "O 2p": 12, "I 5p": 1, "the rest": 8}, "shares_of_the_highest_filled_state_percent": {"C 2p": 52, "O 2p": 23, "I 5p": 9, "Cl 3p": 8, "Cu 3d": 4, "N 2p": 2, "the rest": 2}, "shares_of_the_lowest_empty_state_percent": {"Cu 3d": 56, "O 2p": 18, "N 2p": 11, "C 2p": 4, "H 1s": 1, "the rest": 8}, "other_spins_edge_below_the_valence_band_top_eV": 0.05, "other_spins_edge_above_the_conduction_band_bottom_eV": 0.14, "top_and_bottom_have_opposite_spins": false}, "ground_state": {"method": "r²SCAN+rVV10", "program": "our DFT code", "energy_above_hull_meV_per_atom": 321, "magnetic_order": "ferromagnetic", "kind_of_order_is_decided_in_this_method": false}, "notes_on_the_results": {"notes": ["The remaining notes are on the crystal's structure and ground state.", "Its volume ends 5% smaller than in the measured structure from which it began. The calculation leaves out thermal and zero-point expansion.", "The crystal's relaxation began in space group P2_1 with 70 atoms in the primitive cell, and ended within 0.03 Å of the higher symmetry of space group P2_1/c.", "The magnetic order is undecided, since the lowest states are too close to rank with confidence."]}, "run_times": {"this_property": ["Our DFT code, r²SCAN+rVV10 single point with density of states (70 atoms, 54 k-points, 288-point k-mesh for the density of states, spin-polarised): 28 min on 16 vCPUs (Intel Xeon)."]}}